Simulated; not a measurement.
{"formula": "KNbSi2O7", "space_group": "P4bm", "property": "spin–orbit splittings at the band edges", "method": {"name": "r²SCAN with spin–orbit coupling", "program": "dft", "known_error": "In our tests on 11 semiconductors with no atom heavier than tellurium, r²SCAN's split-off energies were typically 5% under the measured ones (in Carrier and Wei, arXiv:cond-mat/0403409), while its gaps are usually too narrow, and its spin splittings have had only one test against measurement (Sakano et al., arXiv:1205.3005)."}, "notes": ["The bands, and so the gap, were made self-consistent with spin–orbit coupling, with no atom moved.", "The remaining notes are on the crystal's structure and ground state.", "In a wide-gap oxide of Ti, V, Nb, Ta, Mo or W, the gap in r²SCAN is typically 0 to 15% below the measured edge of absorption, by our tests."], "structure": {"cell": {"a": 8.78, "c": 8.119}, "sites": [["K", "4c", 0.1787, 0.6787, 0], ["Nb", "2a", 0, 0, 0.2254], ["Nb", "2a", 0, 0, 0.7291], ["Si", "4c", 0.3765, 0.8765, 0.3087], ["Si", "4c", 0.3763, 0.8763, 0.7025], ["O", "2a", 0, 0, 0.0058], ["O", "2a", 0, 0, 0.5096], ["O", "2b", 0.5, 0, 0.2362], ["O", "2b", 0.5, 0, 0.7749], ["O", "4c", 0.3814, 0.8814, 0.5056], ["O", "8d", 0.0767, 0.212, 0.2392], ["O", "8d", 0.0762, 0.2114, 0.7715]], "relaxed_in": "r²SCAN", "starting_structure": "a measured one from the Crystallography Open Database"}, "values": {"r²SCAN_gap_without_the_coupling_eV": 4.13, "r²SCAN_gap_with_the_coupling_eV": 4.13, "valence_top_at": "Γ", "conduction_bottom_at": "Z", "valence_spin_splitting_meV": 0, "valence_spin_splitting_coefficient_α_eV_Å": "under 0.05", "conduction_spin_splitting_meV": 0, "conduction_spin_splitting_coefficient_α_eV_Å": "under 0.05"}, "ground_state": {"method": "r²SCAN", "program": "dft", "energy_above_hull_meV_per_atom": 0, "magnetic_order": "none"}, "notes_on_the_results": {"notes": ["Without the coupling, neither edge is a threefold level that lies clear of the other bands, so no split-off energy is given.", "Spins at the valence edge: the band's two branches lie within 1 meV of each other. Near Γ they have no splitting that is linear in k, or one with a coefficient under 0.05 eV Å.", "Spins at the conduction edge: the band's two branches lie within 1 meV of each other. Near Z they have no splitting that is linear in k, or one with a coefficient under 0.05 eV Å."]}, "run_times": {"this_property": ["r²SCAN+SOC single point with band energies (44 atoms, 3×3×3 k-mesh, with a search for the band edges over many further k-points): 3.4 min on 16 vCPUs (AMD EPYC)."]}}